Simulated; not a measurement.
{"formula": "PrFe4P12", "space_group": "Im-3", "property": "magnetic order and moments", "units": {"net spin moment": "μB per formula unit", "spin moment of Fe": "μB"}, "notes": ["An atom's calculated moment is the spin within a sphere whose radius is about 0.4 of its shortest bond. That isn't what is measured: in an ionic crystal it leaves out part of the ion's spin, a tenth in one test. So no difference from a measured moment is worked out.", "The measured volume is a single paper's, mostly at room temperature, and other papers' can differ from it by 1 or 2%.", "A ground state's magnetic order is among collinear orders.", "A ground state's net spin moment is of the spins alone.", "A ground state's spin moment of Fe is of the spin within an atomic sphere.", "A hybrid's magnetic order is among a few collinear orders from r²SCAN's search.", "The starting structure is a measured one from the Crystallography Open Database, with 17 atoms in the primitive cell.", "Our PAW files hold the 4f electrons of Pr in the core, as those of a trivalent ion, so its 4f moments and levels are left out unless a method treats that shell by name.", "The ground states with a U are in PBE+U (U = 3.5 eV on Fe).", "Each ground state has the lowest of a few collinear magnetic orders, which needn't be the real crystal's.", "A method without structure_from relaxed the crystal itself. Its time sums all of its runs on this crystal, with any search of magnetic orders. A method with structure_from starts from that ground state, whose runs its time leaves out, and so does one with relaxed_again_from, which then relaxes the crystal by its own method. Runs on elements and free atoms, which many crystals share, are mostly left out too. Machines differ, so like runs' times can differ severalfold. K-points are counted before symmetry."], "calculated": {"the local density approximation": [{"method": "LDA", "program": "our DFT code", "values": {"magnetic order": "none", "net spin moment": 0.0, "spin moment of Fe": 0.0}, "volume_above_measured_percent": -4.6, "vCPU_hours": 0.66, "longest_run": "Our DFT code, LDA single point (34 atoms, 54 k-points, spin-polarised, light settings): 79 s on 4 vCPUs (Intel Xeon)"}], "GGAs": [{"method": "AM05", "program": "VASP 6.6.1", "values": {"magnetic order": "none", "net spin moment": 0.0, "spin moment of Fe": 0.0}, "volume_above_measured_percent": -3.7}, {"method": "BLYP", "program": "our DFT code", "values": {"magnetic order": "none", "net spin moment": 0.0, "spin moment of Fe": 0.0}, "volume_above_measured_percent": 7.0, "vCPU_hours": 0.42, "longest_run": "Our DFT code, BLYP single point (17 atoms, 4×4×4 k-mesh, spin-polarised): 41 s on 4 vCPUs (Intel Xeon)"}, {"method": "PBE", "program": "our DFT code", "values": {"magnetic order": "none", "net spin moment": 0.0, "spin moment of Fe": 0.0}, "volume_above_measured_percent": 0.4, "vCPU_hours": 0.69, "longest_run": "Our DFT code, PBE single point (34 atoms, 54 k-points, spin-polarised, light settings): 97 s on 4 vCPUs (Intel Xeon)"}, {"method": "PBEsol", "program": "our DFT code", "values": {"magnetic order": "none", "net spin moment": 0.0, "spin moment of Fe": 0.0}, "volume_above_measured_percent": -2.9, "vCPU_hours": 0.56, "longest_run": "Our DFT code, PBEsol single point (17 atoms, 6×6×6 k-mesh, spin-polarised, light settings): 40 s on 4 vCPUs (Intel Xeon)"}, {"method": "revPBE", "program": "our DFT code", "values": {"magnetic order": "none", "net spin moment": 0.0, "spin moment of Fe": 0.0}, "volume_above_measured_percent": 1.7, "vCPU_hours": 0.55, "longest_run": "Our DFT code, revPBE single point (17 atoms, 108 k-points, spin-polarised, light settings): 80 s on 4 vCPUs (Intel Xeon)"}, {"method": "RPBE", "program": "our DFT code", "values": {"magnetic order": "none", "net spin moment": 0.0, "spin moment of Fe": 0.0}, "volume_above_measured_percent": 2.2, "vCPU_hours": 0.45, "longest_run": "Our DFT code, RPBE single point with band energies (17 atoms, 6×6×6 k-mesh, bands at 57 k-points): 57 s on 4 vCPUs (Intel Xeon)"}], "GGAs with dispersion forces": [{"method": "BEEF-vdW", "program": "VASP 6.6.1", "values": {"magnetic order": "none", "net spin moment": 0.0, "spin moment of Fe": 0.0}, "volume_above_measured_percent": 0.6}, {"method": "optB86b-vdW", "program": "VASP 6.6.1", "values": {"magnetic order": "none", "net spin moment": 0.0, "spin moment of Fe": 0.0}, "volume_above_measured_percent": -0.4}, {"method": "optB88-vdW", "program": "VASP 6.6.1", "values": {"magnetic order": "none", "net spin moment": 0.0, "spin moment of Fe": 0.0}, "volume_above_measured_percent": 1.9}, {"method": "PBE+D3", "program": "our DFT code", "values": {"magnetic order": "none", "net spin moment": 0.0, "spin moment of Fe": 0.0}, "volume_above_measured_percent": -3.0, "vCPU_hours": 0.6, "longest_run": "Our DFT code, PBE+D3 single point (17 atoms, 5×5×5 k-mesh, spin-polarised, light settings): 74 s on 4 vCPUs (Intel Xeon)"}, {"method": "rev-vdW-DF2", "program": "VASP 6.6.1", "values": {"magnetic order": "none", "net spin moment": 0.0, "spin moment of Fe": 0.0}, "volume_above_measured_percent": -0.3}, {"method": "revPBE+D3", "program": "our DFT code", "values": {"magnetic order": "none", "net spin moment": 0.0, "spin moment of Fe": 0.0}, "volume_above_measured_percent": -5.0, "vCPU_hours": 0.5, "longest_run": "Our DFT code, revPBE+D3 single point (17 atoms, 4×4×4 k-mesh, spin-polarised): 41 s on 4 vCPUs (Intel Xeon)"}, {"method": "rVV10", "program": "VASP 6.6.1", "values": {"magnetic order": "none", "net spin moment": 0.0, "spin moment of Fe": 0.0}, "volume_above_measured_percent": 3.7}, {"method": "vdW-DF-cx", "program": "VASP 6.6.1", "values": {"magnetic order": "none", "net spin moment": 0.0, "spin moment of Fe": 0.0}, "volume_above_measured_percent": -1.7}, {"method": "vdW-DF2", "program": "VASP 6.6.1", "values": {"magnetic order": "none", "net spin moment": 0.0, "spin moment of Fe": 0.0}, "volume_above_measured_percent": 10.8}, {"method": "vdW-DF3-opt2", "program": "VASP 6.6.1", "values": {"magnetic order": "none", "net spin moment": 0.0, "spin moment of Fe": 0.0}, "volume_above_measured_percent": -0.5}], "meta-GGAs": [{"method": "LAK", "program": "VASP 6.6.1", "qualified_as": {"magnetic order": "undecided"}, "values": {"magnetic order": "ferromagnetic", "net spin moment": 0.61, "spin moment of Fe": 0.18}, "volume_above_measured_percent": 1.9}, {"method": "MS2", "program": "VASP 6.6.1", "values": {"magnetic order": "none", "net spin moment": 0.0, "spin moment of Fe": 0.0}, "volume_above_measured_percent": -1.2}, {"method": "OFR2", "program": "VASP 6.6.1", "values": {"magnetic order": "none", "net spin moment": 0.0, "spin moment of Fe": 0.0}, "volume_above_measured_percent": -0.9}, {"method": "revTPSS", "program": "VASP 6.6.1", "values": {"magnetic order": "none", "net spin moment": 0.0, "spin moment of Fe": 0.0}, "volume_above_measured_percent": -2.7}, {"method": "r²SCAN", "program": "our DFT code", "values": {"magnetic order": "none", "net spin moment": 0.0, "spin moment of Fe": 0.0}, "volume_above_measured_percent": -0.6, "vCPU_hours": 1.4, "longest_run": "Our DFT code, r²SCAN single point (17 atoms, 108 k-points, spin-polarised, light settings): 77 s on 4 vCPUs (Intel Xeon)"}, {"method": "r²SCAN", "program": "VASP 6.6.1", "values": {"magnetic order": "none", "net spin moment": 0.0, "spin moment of Fe": 0.0}, "volume_above_measured_percent": -0.7}, {"method": "r²SCAN+D3", "program": "our DFT code", "values": {"magnetic order": "none", "net spin moment": 0.0, "spin moment of Fe": 0.0}, "volume_above_measured_percent": -2.1, "vCPU_hours": 0.85, "longest_run": "Our DFT code, r²SCAN+D3 single point (17 atoms, 5×5×5 k-mesh, spin-polarised, light settings): 63 s on 4 vCPUs (Intel Xeon)"}, {"method": "r²SCAN+D4", "program": "our DFT code", "values": {"magnetic order": "none", "net spin moment": 0.0, "spin moment of Fe": 0.0}, "volume_above_measured_percent": -1.6, "vCPU_hours": 0.93, "longest_run": "Our DFT code, r²SCAN+D4 single point (17 atoms, 5×5×5 k-mesh, spin-polarised, light settings): 75 s on 16 vCPUs (Intel Xeon)"}, {"method": "r²SCAN+rVV10", "program": "our DFT code", "values": {"magnetic order": "none", "net spin moment": 0.0, "spin moment of Fe": 0.0}, "volume_above_measured_percent": -1.2, "vCPU_hours": 1.2, "longest_run": "Our DFT code, r²SCAN+rVV10 relaxation (17 atoms, 6×6×6 k-mesh, spin-polarised, 7 steps): 64 s on 16 vCPUs (Intel Xeon)"}], "functionals with a Hubbard U": [{"method": "PBE+U", "program": "our DFT code", "qualified_as": {"net spin moment": "in its own antiferromagnetic order"}, "values": {"magnetic order": "antiferromagnetic", "net spin moment": 0.0, "spin moment of Fe": 1.11}, "volume_above_measured_percent": 1.6, "vCPU_hours": 41, "longest_run": "Our DFT code, PBE+U single point (34 atoms, 224 k-points, spin-polarised): 55 min on 16 vCPUs (AMD EPYC)"}], "hybrid functionals": [{"method": "B3LYP", "program": "our DFT code", "qualified_as": {"magnetic order": "with moments that are too faint to trust"}, "values": {"magnetic order": "ferromagnetic", "net spin moment": 0.59, "spin moment of Fe": 0.11}, "volume_above_measured_percent": 3.2, "vCPU_hours": 6.7, "longest_run": "Our DFT code, B3LYP relaxation (17 atoms, 4×4×4 k-mesh, spin-polarised, 5 steps): 7.2 min on 16 vCPUs (AMD EPYC)"}, {"method": "HSE06", "program": "our DFT code", "qualified_as": {"magnetic order": "with moments that are too faint to trust"}, "values": {"magnetic order": "ferromagnetic", "net spin moment": 0.55, "spin moment of Fe": 0.11}, "volume_above_measured_percent": -2.3, "vCPU_hours": 8.2, "longest_run": "Our DFT code, HSE06 relaxation (17 atoms, 4×4×4 k-mesh, spin-polarised, 6 steps): 16 min on 16 vCPUs (Intel Xeon)"}, {"method": "HSE06+D3", "program": "our DFT code", "qualified_as": {"magnetic order": "with moments that are too faint to trust"}, "values": {"magnetic order": "ferromagnetic", "net spin moment": 0.51, "spin moment of Fe": 0.09}, "volume_above_measured_percent": -6.1, "vCPU_hours": 11, "longest_run": "Our DFT code, HSE06+D3 relaxation (17 atoms, 4×4×4 k-mesh, spin-polarised, 5 steps): 11 min on 16 vCPUs (Intel Xeon)"}, {"method": "HSEsol", "program": "our DFT code", "qualified_as": {"magnetic order": "with moments that are too faint to trust"}, "values": {"magnetic order": "ferromagnetic", "net spin moment": 0.49, "spin moment of Fe": 0.08}, "volume_above_measured_percent": -4.5, "vCPU_hours": 11, "longest_run": "Our DFT code, HSEsol relaxation (17 atoms, 4×4×4 k-mesh, spin-polarised, 5 steps): 14 min on 16 vCPUs (Intel Xeon)"}, {"method": "PBE0", "program": "our DFT code", "qualified_as": {"magnetic order": "with moments that are too faint to trust"}, "values": {"magnetic order": "ferromagnetic", "net spin moment": 0.59, "spin moment of Fe": 0.1}, "volume_above_measured_percent": -2.5, "vCPU_hours": 7.2, "longest_run": "Our DFT code, PBE0 single point (17 atoms, 4×4×4 k-mesh, spin-polarised): 7.8 min on 16 vCPUs (AMD EPYC)"}, {"method": "r²SCAN0", "program": "our DFT code", "qualified_as": {"magnetic order": "its energy against the other sort of order wasn't established"}, "values": {"magnetic order": "ferromagnetic", "net spin moment": 0.59, "spin moment of Fe": 0.22}, "volume_above_measured_percent": -2.3, "vCPU_hours": 7.7, "longest_run": "Our DFT code, r²SCAN0 relaxation (17 atoms, 4×4×4 k-mesh, spin-polarised, 6 steps): 9.3 min on 16 vCPUs (Intel Xeon)"}, {"method": "r²SCANh", "program": "our DFT code", "qualified_as": {"magnetic order": "its energy against the other sort of order wasn't established"}, "values": {"magnetic order": "ferromagnetic", "net spin moment": 0.59, "spin moment of Fe": 0.16}, "volume_above_measured_percent": -1.5, "vCPU_hours": 5.8, "longest_run": "Our DFT code, r²SCANh relaxation (17 atoms, 4×4×4 k-mesh, 4 steps): 5.3 min on 16 vCPUs (AMD EPYC)"}]}, "without_a_value": [{"methods": ["SCAN in VASP"], "why": "Our set-up doesn't run it."}]}